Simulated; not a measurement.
{"formula": "CsTcHBr6", "space_group": "P-1", "property": "magnetic ordering temperature, exchange couplings and magnons", "method": {"name": "r²SCAN+rVV10 fit to collinear orders' energies, with a classical Monte Carlo", "program": "The DFT code and UppASD 6.0.2", "known_error": "On insulators in our tests, it came within a quarter of the measured ordering temperature for 8 of 17, and was mostly too high."}, "notes": ["The couplings are from the energies of collinear orders, with the relaxed crystal held. 20 runs were made, in cells of up to 36 atoms. The k-meshes have 12 to 27 points.", "The magnons are from linear spin-wave theory without anisotropy.", "The Curie–Weiss temperature is much rougher than an ordering temperature, and can have the wrong sign where couplings compete.", "A coupling's neighbours are the number of such pairs that an atom of its first site has, on average.", "With the same couplings, quantum spins S would have mean-field and Curie–Weiss temperatures (S + 1)/S times as large as these classical ones.", "The remaining notes are on the crystal's structure and ground state.", "Without a U, the gap in r²SCAN+rVV10 of a compound with moments on an open d shell can be several times too narrow.", "r²SCAN+rVV10 can choose the wrong magnetic order, or give one to a crystal that really has none."], "structure": {"cell": {"a": 6.43, "b": 6.419, "c": 6.687, "alpha": 77.95, "beta": 77.98, "gamma": 94.67}, "sites": [["Cs", "1a", 0, 0, 0], ["Tc", "1h", 0.5, 0.5, 0.5], ["H", "1g", 0, 0.5, 0.5], ["Br", "2i", 0.159, 0.3121, 0.4377], ["Br", "2i", 0.2862, 0.5648, 0.8325], ["Br", "2i", 0.4293, 0.8491, 0.2972]], "relaxed_in": "r²SCAN+rVV10", "starting_structure": "a calculated one from the Alexandria database"}, "values": {"neel_temperature_K": 28, "mean_field_temperature_K": 39, "curie_weiss_temperature_K": -43, "model_keeps_the_order": true, "magnon_bandwidth_meV": 7.1, "fastest_magnon_speed_km_per_s": 4.5, "slowest_magnon_speed_km_per_s": 3.1, "mean_spins_with_what_they_induce_μB": {"Tc": 3.0}, "chief_couplings": [{"pair": "Tc–Tc", "distance_Å": 6.42, "neighbours": 2, "spins": "opposed", "J_meV": -1.77}, {"pair": "Tc–Tc", "distance_Å": 6.42, "neighbours": 2, "spins": "opposed", "J_meV": -1.55}, {"pair": "Tc–Tc", "distance_Å": 6.69, "neighbours": 2, "spins": "opposed", "J_meV": -1.91}, {"pair": "Tc–Tc", "distance_Å": 8.26, "neighbours": 2, "spins": "parallel", "J_meV": -0.1}, {"pair": "Tc–Tc", "distance_Å": 8.71, "neighbours": 2, "spins": "parallel", "J_meV": -0.1}, {"pair": "Tc–Tc", "distance_Å": 9.2, "neighbours": 2, "spins": "opposed", "J_meV": -0.07}]}, "ground_state": {"method": "r²SCAN+rVV10", "program": "dft", "energy_above_hull_meV_per_atom": 35, "magnetic_order": "antiferromagnetic"}, "notes_on_the_results": {"notes": ["They are fitted to E = −Σ J e·e over pairs of unit vectors, so a positive J favours parallel spins. There are 7 couplings, out to 9.2 Å, which take in those of longer bonds. Of the couplings, 1 is too small to tell from none, and taken as none. The fit misses the energies by 0.06 meV per spin, where those energies span 11 meV per spin.", "All of one atom's couplings add up to: Tc +10.2 meV. In such a sum each counts as positive where it favours this order. In the model, parallel spins lie 11 meV per spin above this order, with the structure held.", "In the model this order is stable against every small turn, so no spiral, canting or other order lies lower."]}, "run_times": {"this_property": ["r²SCAN+rVV10 single point, 20 runs (spin-polarised): from 5 s (18 atoms, 18 k-points) to 49 s (18 atoms, 24 k-points) on 16 vCPUs, summing to 5.4 min.", "UppASD, classical Heisenberg Monte Carlo temperature scan with the model's ground state and spin waves (2 spins and 12 couplings per cell, supercells of some thousands of spins): 19 s on 16 vCPUs (AMD EPYC).", "Together these used 91 vCPU-minutes."]}}